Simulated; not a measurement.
{"formula": "SrFe2PN", "space_group": "Cmcm", "property": "Bader charges", "method": {"name": "r²SCAN, with Bader's analysis of the density", "program": "our DFT code", "known_error": "In our tests on over 100 crystals, our DFT code's and VASP's mean charges of an element differed by 0.01 e in the median, and by about 0.3 e at most, in perchlorates, where our DFT code's match a calculation with all the electrons."}, "notes": ["A Bader charge is not an oxidation state: in a salt it's usually smaller, and in an alloy it also counts how the atoms share the space.", "Our own script averages the atoms' charges, and gives any maximum of the density on a bond between two like atoms of a non-metal or metalloid to those atoms.", "Electrons between the atoms, as in an electride, count as an atom's unless the density has a maximum there.", "The remaining notes are on the crystal's structure and ground state.", "r²SCAN can give a metal moments that are too large, or that the real one lacks, and can choose the wrong order.", "r²SCAN puts the magnetic metals Cr, Fe and Co too low in energy beside many of their compounds, so this crystal's energy above the hull may be too high."], "caution": "The crystal's structure or ground state is in some doubt; see the notes after the results.", "structure": {"cell": {"a": 3.721, "b": 10.905, "c": 7.142}, "sites": [["Sr", "4c", 0, 0.4577, 0.25], ["Fe", "8f", 0, 0.1666, 0.0522], ["P", "4c", 0, 0.7317, 0.25], ["N", "4a", 0, 0, 0]], "relaxed_in": "r²SCAN", "starting_structure": "a calculated one from the Alexandria database"}, "values": {"mean_charges_e": {"Sr": 1.41, "Fe": 0.68, "P": -1.24, "N": -1.52}, "mean_basin_volumes_Å3": {"Sr": 15.4, "Fe": 11.8, "P": 19.9, "N": 13.6}}, "ground_state": {"method": "r²SCAN", "program": "our DFT code", "energy_above_hull_meV_per_atom": 45, "magnetic_order": "antiferromagnetic"}, "notes_on_the_results": {"notes": ["The remaining notes are on the crystal's structure and ground state.", "The ground state's bands, in r²SCAN, touch or overlap only slightly, and that functional can close a real gap."]}, "run_times": {"this_property": ["Our DFT code, r²SCAN single point with Bader charges (20 atoms, 300 k-points, spin-polarised): 29 s on 16 vCPUs (AMD EPYC)."]}}